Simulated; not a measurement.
{"material": "amorphous GaNdO₃ on Si", "family": "amorphous insulators on silicon, germanium and other cubic channels", "design": {"channel": "Si", "host": "Nd", "guest": "Ga", "share": 0.5, "nitrogen": 0}, "what": "one cell of amorphous GaNdO₃", "formula": "Ga21Nd21O63", "method": "Quenched from the melt with the learned potential PET-MAD, which also gave the vibrations, and relaxed with its cell in r²SCAN (our DFT code). The gap with vibrations is from one snapshot, so its difference from the gap at rest is noisy. A gap is at Γ. It passes over one filled level for every 20 anions, and up to as many empty ones that are spread over fewer than ten atoms. The optical permittivity is from r²SCAN in VASP.", "check_against_measurements": {"summary": "This method failed its check, against internal photoemission from one group on 12 channels and photoemission from seven groups on silicon. Between channels, a change in the insulator's conduction edge over the channel's valence edge was 0.68 eV off (root mean square), where 0.5 was allowed and predicting no change gives 0.70. A change of insulator was 0.69 eV off for electrons, against 0.64, and 0.87 for holes, against 0.92. Without silica, both were about twice as far off as predicting no change. Against internal photoemission, the conduction edges of insulators other than silica lay 0.5 eV too low on silicon, on average, and 0.5 eV too high on germanium. Barriers for holes were 0.7 eV too high on average, and Al₂O₃'s and HfO₂'s on silicon 0.9 to 2.3 eV too high. Nine of the alloy channels weren't compared, SiGe among them. The channel's gap, which the barrier for electrons subtracts, is unchecked, as are the density, the permittivity and the bonds.", "properties": {}}, "known_limit": "Where our DFT code holds a lanthanide's 4f shell in the core, it uses pslibrary's PAW files with an added f projector. That projector was set by agreement with VASP, so a repeat in VASP isn't wholly independent.", "caveats": ["The learned potential treated Nd as La. DFT has Nd with its 4f shell in the core, so the edges leave out any 4f levels.", "By our own rule, a cell is partly crystallised if its cations' strongest Bragg peak is over half a perfect crystal's. Glassy ones have 0.15 to 0.4 of it, and some lie between.", "The hybrid's gaps of these glasses can miss those of real films by about 2 eV either way. Silica's is 9.9 eV against a measured 8.9 (Afanas'ev and Stesmans, 2000)."], "quench_ps": 14.4, "partly_crystallised": false, "density_g_cm3": 6.19, "optical_permittivity_zz": 3.841, "gap_ev": {"r2scan": 3.435, "hse06": 4.452, "dielectric_dependent_pbe0": 5.28, "dielectric_dependent_pbe0_with_vibrations": 5.197}, "cations": {"Ga": {"anions_around": 4.143, "median_bond_angstrom": 1.863}, "Nd": {"anions_around": 7.19, "median_bond_angstrom": 2.46}}, "largest_force_left_ev_angstrom": 0.029, "structure_from_learned_potential": {"lattice_angstrom": [[11.578, 0.0, 0.0], [0.0, 11.578, 0.0], [0.0, 0.0, 11.578]], "sites_fractional": [["Ga", 0.3274, 0.9938, 0.2647], ["O", 0.2184, 0.1167, 0.2711], ["Ga", 0.2458, 0.0961, 0.7139], ["Nd", 0.8656, 0.3151, 0.018], ["Ga", 0.2212, 0.1607, 0.1127], ["Nd", 0.4741, 0.913, 0.5952], ["O", 0.6449, 0.3414, 0.5778], ["Nd", 0.3728, 0.6992, 0.2656], ["Nd", 0.9096, 0.5975, 0.5097], ["O", 0.4477, 0.8921, 0.2192], ["Nd", 0.0471, 0.9974, 0.28], ["O", 0.2984, 0.8176, 0.5602], ["O", 0.5802, 0.7386, 0.574], ["O", 0.8851, 0.6371, 0.8682], ["O", 0.8192, 0.6901, 0.1107], ["O", 0.0778, 0.4429, 0.8167], ["O", 0.5873, 0.0941, 0.668], ["Ga", 0.255, 0.543, 0.482], ["O", 0.7801, 0.8986, 0.8532], ["O", 0.5567, 0.0926, 0.9162], ["Nd", 0.836, 0.9357, 0.4651], ["Ga", 0.719, 0.403, 0.7074], ["O", 0.2262, 0.8726, 0.3078], ["Ga", 0.9795, 0.3464, 0.7333], ["Ga", 0.4885, 0.1551, 0.7811], ["O", 0.337, 0.5279, 0.8807], ["Nd", 0.7076, 0.562, 0.2523], ["O", 0.8116, 0.7537, 0.3733], ["O", 0.6236, 0.0817, 0.199], ["O", 0.2542, 0.862, 0.8556], ["O", 0.0116, 0.9822, 0.8921], ["O", 0.1712, 0.6579, 0.4063], ["Nd", 0.6857, 0.7302, 0.7537], ["O", 0.8819, 0.035, 0.6457], ["Ga", 0.0125, 0.1102, 0.5963], ["O", 0.3457, 0.5478, 0.62], ["Nd", 0.2989, 0.7067, 0.7429], ["Nd", 0.7584, 0.0941, 0.8004], ["Ga", 0.6658, 0.7438, 0.4374], ["O", 0.3105, 0.1997, 0.606], ["O", 0.2425, 0.5429, 0.1514], ["O", 0.4474, 0.3047, 0.79], ["Ga", 0.6144, 0.1575, 0.0514], ["Ga", 0.7644, 0.1421, 0.2667], ["O", 0.9111, 0.5332, 0.2981], ["Ga", 0.5395, 0.6963, 0.047], ["O", 0.0936, 0.3516, 0.2808], ["O", 0.516, 0.5661, 0.1371], ["Ga", 0.0385, 0.5948, 0.8476], ["O", 0.84, 0.7731, 0.618], ["O", 0.1973, 0.1827, 0.8401], ["O", 0.2998, 0.0225, 0.0863], ["O", 0.8817, 0.3653, 0.4532], ["Nd", 0.5506, 0.4333, 0.9172], ["Nd", 0.4345, 0.3863, 0.2269], ["O", 0.0716, 0.1393, 0.0616], ["O", 0.6055, 0.8391, 0.049], ["O", 0.3734, 0.2927, 0.3852], ["Nd", 0.5347, 0.5323, 0.5269], ["Nd", 0.4392, 0.9223, 0.9398], ["Nd", 0.0117, 0.6496, 0.1735], ["O", 0.0001, 0.8482, 0.137], ["O", 0.063, 0.2542, 0.6369], ["O", 0.6203, 0.5265, 0.727], ["Nd", 0.2615, 0.3768, 0.7329], ["Ga", 0.0592, 0.1343, 0.8991], ["O", 0.3748, 0.7278, 0.0372], ["O", 0.7435, 0.4649, 0.0486], ["O", 0.7094, 0.3125, 0.8389], ["O", 0.7243, 0.5716, 0.474], ["O", 0.0312, 0.8644, 0.4623], ["Ga", 0.7303, 0.3286, 0.4414], ["O", 0.1263, 0.6642, 0.9719], ["Ga", 0.9397, 0.3739, 0.3069], ["Ga", 0.2745, 0.6013, 0.0045], ["O", 0.6319, 0.913, 0.4247], ["Ga", 0.5559, 0.9739, 0.2999], ["O", 0.5605, 0.6811, 0.337], ["Ga", 0.1483, 0.4077, 0.1409], ["O", 0.5479, 0.2956, 0.0749], ["O", 0.9397, 0.2266, 0.8412], ["O", 0.6327, 0.6339, 0.9321], ["Nd", 0.1487, 0.8907, 0.0066], ["O", 0.0129, 0.4546, 0.0769], ["O", 0.0121, 0.1111, 0.4379], ["Nd", 0.9863, 0.8613, 0.7256], ["O", 0.8423, 0.2752, 0.2212], ["O", 0.164, 0.43, 0.536], ["O", 0.8692, 0.4446, 0.6797], ["O", 0.3839, 0.0337, 0.7611], ["Nd", 0.5014, 0.204, 0.4965], ["O", 0.0893, 0.6831, 0.7234], ["O", 0.2676, 0.3097, 0.1021], ["Ga", 0.1788, 0.8108, 0.4558], ["O", 0.6135, 0.395, 0.3471], ["O", 0.7078, 0.1695, 0.4131], ["Ga", 0.7845, 0.602, 0.9837], ["O", 0.7689, 0.1254, 0.0179], ["O", 0.4892, 0.8126, 0.7737], ["O", 0.8452, 0.0066, 0.258], ["Nd", 0.1812, 0.2541, 0.4433], ["O", 0.4331, 0.0411, 0.3873], ["O", 0.1257, 0.0124, 0.6563], ["Nd", 0.8007, 0.9012, 0.0614], ["O", 0.3777, 0.5331, 0.3786]]}, "structure_after_r2scan": {"lattice_angstrom": [[11.265, 0.124, -0.284], [0.124, 11.501, -0.05], [-0.284, -0.05, 11.399]], "sites_fractional": [["Ga", 0.33, 0.9861, 0.2636], ["O", 0.2227, 0.1143, 0.275], ["Ga", 0.2372, 0.0975, 0.7121], ["Nd", 0.8662, 0.3074, 0.0202], ["Ga", 0.2229, 0.1623, 0.1156], ["Nd", 0.4751, 0.9099, 0.5898], ["O", 0.6423, 0.346, 0.5746], ["Nd", 0.388, 0.6999, 0.2621], ["Nd", 0.9402, 0.5662, 0.5242], ["O", 0.4582, 0.8882, 0.2239], ["Nd", 0.0469, 0.0052, 0.2706], ["O", 0.302, 0.8066, 0.5456], ["O", 0.5783, 0.735, 0.5853], ["O", 0.8746, 0.6313, 0.8629], ["O", 0.8225, 0.6909, 0.1129], ["O", 0.0875, 0.4394, 0.8225], ["O", 0.5845, 0.0966, 0.668], ["Ga", 0.2446, 0.5406, 0.4727], ["O", 0.7873, 0.8974, 0.8452], ["O", 0.5501, 0.0905, 0.914], ["Nd", 0.8392, 0.9361, 0.4551], ["Ga", 0.72, 0.404, 0.7109], ["O", 0.2273, 0.8597, 0.2874], ["Ga", 0.987, 0.3361, 0.7425], ["Ga", 0.4787, 0.1568, 0.7761], ["O", 0.3413, 0.5363, 0.8747], ["Nd", 0.7139, 0.5823, 0.2626], ["O", 0.8042, 0.7556, 0.3573], ["O", 0.6112, 0.0896, 0.2058], ["O", 0.2339, 0.8585, 0.8422], ["O", 0.0128, 0.9744, 0.9083], ["O", 0.1384, 0.6531, 0.4025], ["Nd", 0.6851, 0.7275, 0.7611], ["O", 0.8762, 0.039, 0.6409], ["Ga", 0.0058, 0.1132, 0.5879], ["O", 0.3409, 0.5397, 0.6153], ["Nd", 0.301, 0.7081, 0.7333], ["Nd", 0.7559, 0.0943, 0.8009], ["Ga", 0.6941, 0.735, 0.4715], ["O", 0.3133, 0.2023, 0.6097], ["O", 0.248, 0.5443, 0.1495], ["O", 0.4458, 0.3088, 0.7945], ["Ga", 0.6081, 0.1576, 0.052], ["Ga", 0.7616, 0.1461, 0.2664], ["O", 0.9168, 0.5321, 0.3071], ["Ga", 0.5375, 0.7066, 0.0416], ["O", 0.1018, 0.3529, 0.2794], ["O", 0.5172, 0.5811, 0.1408], ["Ga", 0.0325, 0.5914, 0.8427], ["O", 0.828, 0.7815, 0.6042], ["O", 0.2024, 0.173, 0.8507], ["O", 0.294, 0.017, 0.084], ["O", 0.8911, 0.3631, 0.4564], ["Nd", 0.5548, 0.4363, 0.9197], ["Nd", 0.4385, 0.3939, 0.2273], ["O", 0.0632, 0.159, 0.0687], ["O", 0.6033, 0.8488, 0.036], ["O", 0.3758, 0.2989, 0.3848], ["Nd", 0.5361, 0.5373, 0.5224], ["Nd", 0.429, 0.9276, 0.929], ["Nd", 0.0165, 0.6515, 0.1906], ["O", 0.0009, 0.8491, 0.1371], ["O", 0.0739, 0.2498, 0.641], ["O", 0.6184, 0.527, 0.7301], ["Nd", 0.2641, 0.384, 0.7266], ["Ga", 0.0632, 0.1249, 0.9072], ["O", 0.365, 0.7387, 0.036], ["O", 0.7428, 0.4604, 0.0514], ["O", 0.7123, 0.311, 0.8424], ["O", 0.7402, 0.57, 0.4898], ["O", 0.0358, 0.8837, 0.4359], ["Ga", 0.7333, 0.3372, 0.4421], ["O", 0.1187, 0.6635, 0.9722], ["Ga", 0.9441, 0.3725, 0.3067], ["Ga", 0.2743, 0.6021, 0.0011], ["O", 0.6352, 0.9157, 0.4459], ["Ga", 0.5641, 0.9734, 0.3109], ["O", 0.5645, 0.6799, 0.3619], ["Ga", 0.1495, 0.4088, 0.1371], ["O", 0.5455, 0.3007, 0.075], ["O", 0.9386, 0.2183, 0.8417], ["O", 0.6297, 0.6339, 0.9342], ["Nd", 0.158, 0.8675, 0.0155], ["O", 0.0058, 0.4601, 0.0775], ["O", 0.0124, 0.1251, 0.429], ["Nd", 0.9811, 0.8663, 0.7323], ["O", 0.8456, 0.2717, 0.2199], ["O", 0.1424, 0.4367, 0.5273], ["O", 0.8748, 0.4383, 0.6836], ["O", 0.382, 0.0271, 0.7497], ["Nd", 0.5088, 0.201, 0.4965], ["O", 0.0732, 0.6732, 0.7099], ["O", 0.2743, 0.3095, 0.1046], ["Ga", 0.176, 0.8069, 0.4385], ["O", 0.6187, 0.4108, 0.3426], ["O", 0.709, 0.176, 0.4143], ["Ga", 0.7884, 0.5948, 0.9889], ["O", 0.7669, 0.1202, 0.0204], ["O", 0.4812, 0.8055, 0.7773], ["O", 0.8401, 0.0058, 0.254], ["Nd", 0.1848, 0.2532, 0.4429], ["O", 0.4324, 0.0333, 0.3992], ["O", 0.1172, 0.0073, 0.6543], ["Nd", 0.806, 0.9007, 0.0575], ["O", 0.37, 0.5388, 0.3766]]}, "run_times": ["r²SCAN and HSE06 on the channel's crystal in our DFT code (8 atoms): 26 s on 16 vCPUs (Intel Xeon).", "melt, quench and vibrations of the glass with PET-MAD, 6 runs (105 atoms): 993 to 2,172 s each on 4 vCPUs (AMD EPYC, Intel Xeon).", "r²SCAN relaxation of the glass in our DFT code, 6 runs (105 atoms): 308 to 794 s each on 16 vCPUs (AMD EPYC, Intel Xeon).", "levels of the glass in our DFT code, once with HSE06 and twice with dielectric-dependent PBE0, 6 runs (105 atoms): 303 to 572 s each on 16 vCPUs (AMD EPYC, Intel Xeon).", "melt and quench of the insulator on the channel with PET-MAD, 10 runs (219 atoms): 493 to 1,803 s each on 16 vCPUs (AMD EPYC, Intel Xeon).", "r²SCAN relaxation of the stack in our DFT code, 10 runs (219 atoms): 179 to 443 s each on 16 vCPUs (Intel Xeon)."]}